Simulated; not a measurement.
{"formula": "BiMg2IrO8", "space_group": "Cmmm", "property": "lattice thermal conductivity", "of": {"temperature_K": 600}, "method": {"name": "the phonons' Boltzmann equation with three-phonon, four-phonon and isotope scattering but none by electrons, and wave-like tunnelling between branches, on forces from r²SCAN", "program": "The DFT code, phono3py 4.13 and FourPhonon 1.3, with our own scripts for the force constants", "known_error": "In our test on six metals, against the lattice's part in published calculations that have the electrons' scattering, three came within 15% and three were about 2 to 4 times too high, and four carbides and nitrides that we checked for their high values were 4 to 9 times too high."}, "notes": ["The crystal is taken as perfectly ordered, and any mixing of its elements on one kind of site, as in a solid solution, would usually lower the conductivity, and greatly if their masses differ widely.", "The conductivity is a mean over directions, for the perfect lattice as it is at 0 K, whether or not that survives to this temperature.", "The force constants were fitted to the forces in 118 randomly displaced supercells, without the long-range forces of Born charges, which need a gap.", "In r²SCAN the crystal has no gap, or one of under 0.1 eV. Heat that electrons carry, which is most of a good metal's, is left out, and so is their scattering of phonons. In our test, InAs, InSb and black phosphorus, whose calculated gaps are under 0.1 eV, came within 13% of their measured conductivities. Cu, TiC and θ-TaN came within 15% of the lattice's part in published calculations that have that scattering, but W was 4 times as high. Al was about 2 to 3.5 times as high as published even without it. TiN, HfN, TaC and NbC, which were checked for their high values, were 4 to 9 times as high as published lattice parts.", "The strongest bonds set the cubic forces' share, which says little of a loosely held atom.", "The carriers' medians are weighted by the heat that each mode carries, and that of the free path needn't be the product of the other two. These medians follow whichever modes still carry the heat, so more scattering can raise them.", "The carriers' speed along a direction is only its part that way, and the figures that name no direction are of the mean.", "Branches are counted from the lowest at each wavevector.", "The phonons' mesh has 686 wavevectors, and a listed mode's share of the heat is that of all its equivalent wavevectors together. The modes nearest Γ also stand for the longer waves that the mesh misses, so their shares, and those of the lowest frequencies, depend on the mesh.", "Tunnelling between branches is in the conductivity, and is left out of the shares of the heat and of the medians.", "The heat capacity and the diffusivity too are the vibrations' alone.", "The supercells' electrons are smeared by 0.2 eV, which weakens any anomaly that comes from the Fermi surface.", "Wavevectors q are in the reciprocal axes of the conventional cell.", "The vibrations are calculated without spin–orbit coupling, which can shift them with such heavy atoms."], "caution": "The crystal's structure or ground state is in some doubt; see the notes after the results.", "values": {"conductivity_W_per_m_K": 5.7, "conductivity_by_axis_W_per_m_K": {"a": 4.8, "b": 3.9, "c": 8.5}, "isotopically_pure_conductivity_W_per_m_K": 5.8, "conductivity_in_100_nm_grains_W_per_m_K": 4.2, "conductivity_by_axis_within_one_100_nm_grain_W_per_m_K": {"a": 3.6, "b": 2.8, "c": 6.1}, "frequency_below_which_heat_is_carried_in_100_nm_grains_cm-1": {"50%": 80, "90%": 210}, "percent_of_heat_by_the_lowest_three_branches_in_100_nm_grains": 68, "lattice_thermal_diffusivity_mm2_per_s": 1.7, "isochoric_heat_capacity_MJ_per_m3_K": 3.29, "heat_carriers": {"median_free_path_nm": 25, "median_speed_km_per_s": 3.0, "median_lifetime_ps": 7.0, "percent_of_heat_capacity_that_carries_half_the_heat": 1.0}, "heat_carriers_along_the_best_direction": {"median_speed_km_per_s": 3.1, "median_lifetime_ps": 6.8, "percent_of_heat_capacity_that_carries_half_the_heat": 0.61}, "heat_carriers_along_the_worst_direction": {"median_speed_km_per_s": 1.9, "median_lifetime_ps": 9.0, "percent_of_heat_capacity_that_carries_half_the_heat": 0.36}, "frequency_below_which_heat_is_carried_cm-1": {"50%": 66, "90%": 175}, "percent_of_heat_by_frequency_cm-1": {"0 to 25": 11, "25 to 50": 19, "50 to 75": 27, "75 to 100": 16, "100 to 125": 11, "125 to 150": 4, "150 to 175": 2, "175 to 200": 2, "200 to 225": 2, "225 to 250": 1, "over 250": 5}, "percent_of_heat_by_branch": {"1": 29, "2": 25, "3": 23, "4": 7, "5": 5, "6": 1, "7 to 36": 11}, "modes_that_carry_the_most_heat": [{"branch": 3, "at": "q = (0, 0, 1/7)", "equivalent_wavevectors": 2, "frequency_cm-1": 51, "speed_km_per_s": 6.8, "lifetime_ps": 25, "percent_of_heat": 3.5}, {"branch": 1, "at": "q = (0, 0, 1/7)", "equivalent_wavevectors": 2, "frequency_cm-1": 24, "speed_km_per_s": 3.1, "lifetime_ps": 110, "percent_of_heat": 3.4}, {"branch": 1, "at": "q = (1/7, 0, 1/7)", "equivalent_wavevectors": 4, "frequency_cm-1": 28, "speed_km_per_s": 2.8, "lifetime_ps": 70, "percent_of_heat": 2.8}, {"branch": 2, "at": "q = (0, 1/7, 0)", "equivalent_wavevectors": 2, "frequency_cm-1": 22, "speed_km_per_s": 3.0, "lifetime_ps": 100, "percent_of_heat": 2.6}, {"branch": 3, "at": "q = (0, 1/7, 1/7)", "equivalent_wavevectors": 4, "frequency_cm-1": 61, "speed_km_per_s": 5.6, "lifetime_ps": 13, "percent_of_heat": 2.0}, {"branch": 1, "at": "q = (1/7, 0, 0)", "equivalent_wavevectors": 2, "frequency_cm-1": 15, "speed_km_per_s": 2.0, "lifetime_ps": 150, "percent_of_heat": 1.8}, {"branch": 1, "at": "q = (0, 1/7, 0)", "equivalent_wavevectors": 2, "frequency_cm-1": 14, "speed_km_per_s": 1.9, "lifetime_ps": 170, "percent_of_heat": 1.8}, {"branch": 1, "at": "q = (1/7, 1/7, 1/7)", "equivalent_wavevectors": 8, "frequency_cm-1": 39, "speed_km_per_s": 3.0, "lifetime_ps": 21, "percent_of_heat": 1.8}], "heat_capacity_weighted_anharmonic_linewidth_percent_of_frequency": 3.6, "cubic_forces_at_classical_thermal_displacements_percent_of_harmonic": 20, "four_phonon_percent_of_heat_carrying_phonons_scattering": 11, "tunnelling_percent_of_conductivity": 6}, "structure": {"cell": {"a": 6.496, "b": 6.665, "c": 6.417}, "sites": [["Bi", "2a", 0, 0, 0], ["Mg", "4l", 0, 0.5, 0.2494], ["Ir", "2d", 0, 0, 0.5], ["O", "4g", 0.3101, 0, 0], ["O", "4h", 0.2791, 0, 0.5], ["O", "8n", 0, 0.1932, 0.2766]], "relaxed_in": "r²SCAN", "starting_structure": "a calculated one from the Alexandria database"}, "ground_state": {"method": "r²SCAN", "program": "dft", "energy_above_hull_meV_per_atom": 62, "magnetic_order": "none"}, "notes_on_the_results": {"notes": ["The conductivity would be 13% higher without four-phonon scattering, and unchanged in the relaxation-time approximation.", "Our own correction for the longest sound waves, which phono3py's mesh samples poorly, gives 12% of the conductivity.", "The grains' walls are taken to scatter every phonon. The conductivity in grains includes 0.35 W/(m K) of tunnelling, which was calculated again with the walls' scattering added to the modes' widths. The values by axis within one grain include tunnelling.", "Tunnelling isn't calculated again for the mean values without four-phonon scattering and with one isotope of each element, but is held at 0.35 W/(m K).", "By the fitted force constants, the lowest optical mode at Γ is 89 cm⁻¹, moving the atoms mostly along b, with 59% of its kinetic energy on Bi, 28% on Ir and 13% on O; and the lowest mode of the waves that double the cell, at q = (1, 0, 1/2), is 43 cm⁻¹, moving the atoms mostly along b, with 88% of its kinetic energy on Bi. A mode can be low because its atoms are heavy, so these shares needn't show which atom is held most loosely.", "A separate calculation of its harmonic spectrum, by frozen waves, found no imaginary mode at its own wavevectors.", "The remaining notes are on the crystal's structure and ground state.", "The ground state's bands, in r²SCAN, touch or overlap only slightly, and that functional can close a real gap."]}, "run_times": {"this_property": ["Drawing of randomly displaced supercells: 2 s on 4 vCPUs (AMD EPYC).", "r²SCAN single point, 122 runs: from 10 s (36 atoms, 36 k-points) to 55 s (60 atoms, 80 k-points) on 16 vCPUs, summing to 45 min.", "phono3py and FourPhonon, phonon Boltzmann transport with three-phonon scattering and randomly sampled four-phonon processes, after a fit of force constants to given forces (12 atoms, 686 three-phonon q-points): 3.4 min on 16 vCPUs (AMD EPYC).", "Together these used 13 vCPU-hours."]}}